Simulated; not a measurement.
{"series": "decomposition of an adsorbed fragment, as the top layers change (reaction: SiCl₃* → SiCl₂* + Cl*; crystal: Si; face: (001)-2×1; cover of the other sites: none; site: the two atoms of one dimer; other atom's group: Cl)", "what_changes": "the top layers", "about": "These values are gathered from the members' own records, and the series may have further members that aren't given here. A pair of members is compared in the methods that have both. The methods disagree on it if two put it in opposite orders, each by more than any stated margin, and it's otherwise too close to tell if one is within that margin. Signs are counted likewise. A percentage is null where the mean size is within the margin. Agreement between methods doesn't show that they're right.", "quantities": [{"quantity": "the barrier from the lowest earlier minimum on the surface to the saddle, in eV", "methods_and_checks": ["Plane-wave PAW DFT on slabs in the DFT code, with no zero-point terms. A learned potential proposed the structures, r²SCAN+rVV10 converged them, and any other method is a single point on those. This sort of step missed our check against measurements. Against a barrier that we estimated from the measured lifetime of SiH₃ on Si(001) and an assumed prefactor, with zero-point terms added and the lowest of our mechanisms, r²SCAN+rVV10 was 0.34 eV too low (36% of its size). On the same structures the error was 0.34 eV (37%) in HSE06-D3(BJ), 0.53 eV (56%) in rev-vdW-DF2, 0.40 eV (43%) in RPBE. RPBE has no dispersion term, so can put a state that dispersion binds, as it does a large adsorbed molecule, far too high. The methods' agreement is therefore also counted without it."], "members": [{"member": "the crystal's own, at the two atoms of one dimer (Si–SiCl₃ and Si–Cl)", "note": "Its own record lists a doubt. ", "r²SCAN+rVV10": 0.89, "HSE06-D3(BJ)": 0.92, "rev-vdW-DF2": 0.78, "RPBE": 0.87}, {"member": "with its top layer of Ge, at the two atoms of one dimer (Ge–SiCl₃ and Ge–Cl)", "note": "Its own record lists a doubt. ", "r²SCAN+rVV10": 1.31, "HSE06-D3(BJ)": 1.33, "rev-vdW-DF2": 1.18, "RPBE": 1.29}], "agreement": {"margin": 0.03, "all methods but RPBE": {"on_each_member's_sign": {"agree": 2, "disagree": 0}, "on_each_pair's_order": {"agree": 1, "disagree": 0}}, "all methods": {"on_each_member's_sign": {"agree": 2, "disagree": 0}, "on_each_pair's_order": {"agree": 1, "disagree": 0}}, "HSE06-D3(BJ) against r²SCAN+rVV10": {"on_each_member's_sign": {"agree": 2, "disagree": 0}, "on_each_pair's_order": {"agree": 1, "disagree": 0}, "mean_difference": 0.025, "mean_absolute_difference_as_percent_of_the_mean_size": 2.3, "mean_absolute_difference_in_changes_between_members_as_percent_of_their_mean_size": 2.4}, "rev-vdW-DF2 against r²SCAN+rVV10": {"on_each_member's_sign": {"agree": 2, "disagree": 0}, "on_each_pair's_order": {"agree": 1, "disagree": 0}, "mean_difference": -0.12, "mean_absolute_difference_as_percent_of_the_mean_size": 10.9, "mean_absolute_difference_in_changes_between_members_as_percent_of_their_mean_size": 4.8}, "RPBE against r²SCAN+rVV10": {"on_each_member's_sign": {"agree": 2, "disagree": 0}, "on_each_pair's_order": {"agree": 1, "disagree": 0}, "mean_difference": -0.02, "mean_absolute_difference_as_percent_of_the_mean_size": 1.8, "mean_absolute_difference_in_changes_between_members_as_percent_of_their_mean_size": 0.0}}}, {"quantity": "the largest rise on the whole way from the reactants to the products, any desorption included, in eV", "methods_and_checks": ["Plane-wave PAW DFT on slabs in the DFT code, with no zero-point terms. A learned potential proposed the structures, r²SCAN+rVV10 converged them, and any other method is a single point on those. This sort of step missed our check against measurements. Against a barrier that we estimated from the measured lifetime of SiH₃ on Si(001) and an assumed prefactor, with zero-point terms added and the lowest of our mechanisms, r²SCAN+rVV10 was 0.34 eV too low (36% of its size). On the same structures the error was 0.34 eV (37%) in HSE06-D3(BJ), 0.53 eV (56%) in rev-vdW-DF2, 0.40 eV (43%) in RPBE. RPBE has no dispersion term, so can put a state that dispersion binds, as it does a large adsorbed molecule, far too high. The methods' agreement is therefore also counted without it."], "members": [{"member": "the crystal's own, at the two atoms of one dimer (Si–SiCl₃ and Si–Cl)", "note": "Its own record lists a doubt. ", "r²SCAN+rVV10": 0.89, "HSE06-D3(BJ)": 0.92, "rev-vdW-DF2": 0.78, "RPBE": 0.87}, {"member": "with its top layer of Ge, at the two atoms of one dimer (Ge–SiCl₃ and Ge–Cl)", "note": "Its own record lists a doubt. ", "r²SCAN+rVV10": 1.31, "HSE06-D3(BJ)": 1.33, "rev-vdW-DF2": 1.18, "RPBE": 1.29}], "agreement": {"margin": 0.03, "all methods but RPBE": {"on_each_member's_sign": {"agree": 2, "disagree": 0}, "on_each_pair's_order": {"agree": 1, "disagree": 0}}, "all methods": {"on_each_member's_sign": {"agree": 2, "disagree": 0}, "on_each_pair's_order": {"agree": 1, "disagree": 0}}, "HSE06-D3(BJ) against r²SCAN+rVV10": {"on_each_member's_sign": {"agree": 2, "disagree": 0}, "on_each_pair's_order": {"agree": 1, "disagree": 0}, "mean_difference": 0.025, "mean_absolute_difference_as_percent_of_the_mean_size": 2.3, "mean_absolute_difference_in_changes_between_members_as_percent_of_their_mean_size": 2.4}, "rev-vdW-DF2 against r²SCAN+rVV10": {"on_each_member's_sign": {"agree": 2, "disagree": 0}, "on_each_pair's_order": {"agree": 1, "disagree": 0}, "mean_difference": -0.12, "mean_absolute_difference_as_percent_of_the_mean_size": 10.9, "mean_absolute_difference_in_changes_between_members_as_percent_of_their_mean_size": 4.8}, "RPBE against r²SCAN+rVV10": {"on_each_member's_sign": {"agree": 2, "disagree": 0}, "on_each_pair's_order": {"agree": 1, "disagree": 0}, "mean_difference": -0.02, "mean_absolute_difference_as_percent_of_the_mean_size": 1.8, "mean_absolute_difference_in_changes_between_members_as_percent_of_their_mean_size": 0.0}}}, {"quantity": "the reaction energy, in eV", "methods_and_checks": ["Plane-wave PAW DFT on slabs in the DFT code, with no zero-point terms. A learned potential proposed the structures, r²SCAN+rVV10 converged them, and any other method is a single point on those. This sort of step missed our check against measurements. Against a barrier that we estimated from the measured lifetime of SiH₃ on Si(001) and an assumed prefactor, with zero-point terms added and the lowest of our mechanisms, r²SCAN+rVV10 was 0.34 eV too low (36% of its size). On the same structures the error was 0.34 eV (37%) in HSE06-D3(BJ), 0.53 eV (56%) in rev-vdW-DF2, 0.40 eV (43%) in RPBE. RPBE has no dispersion term, so can put a state that dispersion binds, as it does a large adsorbed molecule, far too high. The methods' agreement is therefore also counted without it."], "members": [{"member": "the crystal's own, at the two atoms of one dimer (Si–SiCl₃ and Si–Cl)", "note": "Its own record lists a doubt.", "r²SCAN+rVV10": -0.76, "HSE06-D3(BJ)": -0.73, "rev-vdW-DF2": -0.68, "RPBE": -0.6}, {"member": "with its top layer of Ge, at the two atoms of one dimer (Ge–SiCl₃ and Ge–Cl)", "note": "Its own record lists a doubt.", "r²SCAN+rVV10": 0.01, "HSE06-D3(BJ)": 0.01, "rev-vdW-DF2": 0.1, "RPBE": 0.16}], "agreement": {"margin": 0.03, "all methods but RPBE": {"on_each_member's_sign": {"agree": 1, "disagree": 0, "too_close_to_tell": 1}, "on_each_pair's_order": {"agree": 1, "disagree": 0}}, "all methods": {"on_each_member's_sign": {"agree": 1, "disagree": 0, "too_close_to_tell": 1}, "on_each_pair's_order": {"agree": 1, "disagree": 0}}, "HSE06-D3(BJ) against r²SCAN+rVV10": {"on_each_member's_sign": {"agree": 1, "disagree": 0, "too_close_to_tell": 1}, "on_each_pair's_order": {"agree": 1, "disagree": 0}, "mean_difference": 0.015, "mean_absolute_difference_as_percent_of_the_mean_size": 3.9, "mean_absolute_difference_in_changes_between_members_as_percent_of_their_mean_size": 3.9}, "rev-vdW-DF2 against r²SCAN+rVV10": {"on_each_member's_sign": {"agree": 1, "disagree": 0, "too_close_to_tell": 1}, "on_each_pair's_order": {"agree": 1, "disagree": 0}, "mean_difference": 0.085, "mean_absolute_difference_as_percent_of_the_mean_size": 22.1, "mean_absolute_difference_in_changes_between_members_as_percent_of_their_mean_size": 1.3}, "RPBE against r²SCAN+rVV10": {"on_each_member's_sign": {"agree": 1, "disagree": 0, "too_close_to_tell": 1}, "on_each_pair's_order": {"agree": 1, "disagree": 0}, "mean_difference": 0.155, "mean_absolute_difference_as_percent_of_the_mean_size": 40.3, "mean_absolute_difference_in_changes_between_members_as_percent_of_their_mean_size": 1.3}}}]}